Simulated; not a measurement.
{"formula": "InPS4", "space_group": "I-4", "property": "relaxed structure and ground state", "method": {"name": "r²SCAN0", "program": "dft", "in_general": "The crystal is relaxed with density functional theory in a plane-wave PAW code, using r²SCAN0, a hybrid of r²SCAN with a quarter of exact exchange, with spin. DFT starts from a learned potential's guess (PET-MAD or PET-OMat) where that lies near the starting structure, and from the starting structure too where the guess goes far. A few collinear magnetic orders are tried wherever a moment survives, and the relaxation keeps the starting symmetry unless such an order lowers it. All this is at 0 K, for perfectly ordered crystals, without zero-point energy, spin–orbit coupling, a Hubbard U or long-range dispersion forces. Here r²SCAN relaxes each crystal first and searches its magnetic orders. r²SCAN0 then relaxes it again on a coarser k-mesh, and its energy is corrected to the usual mesh by the change that r²SCAN shows between the two. In HSE06, where we tested it, that leaves an error of about 2 meV per atom in an insulator, and up to 20 in a metal. Where both functionals give a crystal no moments and a gap of over 0.15 eV, and r²SCAN shows that the coarser mesh displaces its structure, that is corrected in the same way."}, "values": {"volume_Å3_per_atom": 24.72, "density_g_per_cm3": 3.07, "formation_energy_eV_per_atom": -0.542, "band_gap_eV": 4.6, "least_direct_gap_eV": 4.68, "magnetic_order": "none"}, "structure": {"cell": {"a": 5.728, "c": 9.042}, "sites": [["In", "2a", 0, 0, 0], ["P", "2c", 0, 0.5, 0.25], ["S", "8g", 0.1962, 0.2706, 0.3691]], "relaxed_in": "r²SCAN0", "starting_structure": "a measured one from the Crystallography Open Database", "before_relaxation": {"space_group": "I-4", "cell": {"a": 5.623, "c": 9.058}, "sites": [["In", "2a", 0, 0, 0], ["P", "2c", 0, 0.5, 0.25], ["S", "8g", 0.1943, 0.2611, 0.3698]]}}, "measured": ["Measured at an unlisted temperature: a = 5.623 Å and c = 9.058 Å (Diehl and Carpentier, Acta Crystallographica B 34, 1097, 1978; COD 2106498). The relaxed volume is 3.6% larger. In the measured cell, the relaxed fractional coordinates put every atom within 0.06 Å of its measured place."], "notes_on_the_results": {"notes": ["Relaxed InPS₄: space group I-4, 6 atoms in the primitive cell, 24.72 Å³ per atom, 3.07 g/cm³", "Neighbours: In has 4 S at 2.48 Å [InS₄ tetrahedron, angles 103 to 123°]. P has 4 S at 2.04 Å. S has 1 P at 2.04 Å and 1 In at 2.48 Å (P–S–In 107°).", "Formation energy: −0.542 eV per atom, from tetragonal In (space group I4/mmm), black P (space group Cmce; measured enthalpies start from red P or else from white P, which lies higher) and orthorhombic S₈ (space group Fddd).", "Magnetism: no moments.", "r²SCAN had relaxed the crystal to 24.97 Å³ per atom.", "Band gap (r²SCAN0): 4.60 eV, indirect, from the zone-boundary point k = (0.5, 0.5, 0) to Γ. The least direct gap is 4.68 eV, at the zone-boundary point k = (0.5, 0.5, 0). On this structure r²SCAN's gap is 2.99 eV, and its least direct gap is 3.02 eV. Here k is in the reciprocal axes of the conventional cell."]}, "run_times": {"this_calculation": ["r²SCAN single point, 4 runs (6 atoms): from 3 s (32 k-points) to 7 s (245 k-points) on 4 vCPUs (AMD EPYC), summing to 23 s.", "r²SCAN relaxation (6 atoms, 4×4×4 k-mesh, 5 steps): 7 s on 4 vCPUs (AMD EPYC).", "r²SCAN0 relaxation (6 atoms, 32 k-points, 4 steps): 13 s on 16 vCPUs (Intel Xeon).", "r²SCAN single point with band energies, 2 runs (6 atoms, 4×4×4 k-mesh): 5 s (bands at 18 k-points) and 8 s (bands at 76 k-points) on 4 vCPUs (AMD EPYC).", "r²SCAN0 single point with band energies (6 atoms, 4×4×4 k-mesh, bands at 2 k-points): 29 s on 16 vCPUs (Intel Xeon).", "Together these used 14 vCPU-minutes."]}}